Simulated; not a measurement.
{"formula": "C6H12CaO14P2", "space_group": "P-1", "property": "point defect", "of": {"defect": "H vacancy", "site": ["H", "2i", 0.4495, 0.1596, 0.866]}, "method": {"name": "r²SCAN+rVV10 supercell at one k-point, searched from several starting structures in PBEsol, corrected for its size, and set against HSE06's band edges", "program": "VASP 6.6.1, with our DFT code for the band edges and the permittivity, and pydefect 0.10.1 for the correction"}, "notes": ["The remaining notes are on the crystal's structure and ground state.", "The gap in r²SCAN+rVV10 is typically 20 to 30% too narrow, by our tests."], "caution": "Some of these results are doubtful; see the notes after them.", "structure": {"cell": {"a": 5.369, "b": 5.566, "c": 11.431, "alpha": 82.79, "beta": 86.62, "gamma": 85.11}, "sites": [["Ca", "1a", 0, 0, 0], ["H", "2i", 0.0229, 0.0551, 0.6044], ["H", "2i", 0.2432, 0.0128, 0.2893], ["H", "2i", 0.2581, 0.185, 0.7655], ["H", "2i", 0.4061, 0.802, 0.8154], ["H", "2i", 0.4495, 0.1596, 0.866], ["H", "2i", 0.4918, 0.7077, 0.4874], ["C", "2i", 0.0042, 0.6893, 0.6681], ["C", "2i", 0.0787, 0.077, 0.339], ["C", "2i", 0.2285, 0.6035, 0.5985], ["P", "2i", 0.2791, 0.4672, 0.1462], ["O", "2i", 0.0987, 0.5001, 0.2642], ["O", "2i", 0.1769, 0.2907, 0.0784], ["O", "2i", 0.2978, 0.7259, 0.0924], ["O", "2i", 0.2903, 0.3841, 0.5988], ["O", "2i", 0.3079, 0.0821, 0.837], ["O", "2i", 0.3481, 0.776, 0.5378], ["O", "2i", 0.4587, 0.6294, 0.8049]], "relaxed_in": "r²SCAN+rVV10", "starting_structure": "a measured one from the Crystallography Open Database"}, "values": {"stable_charges": null, "transition_levels": null, "formation_energy_with_fermi_level_at_valence_band_top_eV": null, "formation_energy_with_fermi_level_in_mid_gap_eV": null}, "ground_state": {"method": "r²SCAN+rVV10", "program": "our DFT code", "energy_above_hull_meV_per_atom": 133, "magnetic_order": "none"}, "notes_on_the_results": {"notes": ["Charges from +1 to −3 were calculated, in a supercell of 140 atoms whose images lie 11.1 Å apart. There, at one mean-value k-point, away from Γ, VASP relaxed nine defect structures with PBEsol, and then, with r²SCAN+rVV10, the best at each charge that the defect held. A relaxation stops, often at its first step in the second functional, once it is predicted to gain under 4 meV more in the first or 8 meV in the second, and that gain is counted. One that runs out of steps may have up to 50 meV left. The size correction (after Kumagai and Oba) uses a static permittivity of 3.6 to 6.2 by axis. Of three sites it is on the one that is lowest at a charge of −1, by 0.05 and 1.74 eV in PBEsol. Its other charges were started only there, and on another site its levels may differ. Of the six sites that H has, only three were calculated.", "The band edges are HSE06's, by our DFT code, 4.7 eV apart. Aligned by the mean electrostatic potential, HSE06's valence-band top lies 0.55 eV below r²SCAN+rVV10's, and its conduction-band bottom 0.47 eV above r²SCAN+rVV10's, whose gap is 3.71 eV with the supercell's settings. Unless it is said below, a deep level stays put while those edges move, so its depth changes by that edge's shift.", "The defect's levels aren't settled, since at a charge of +1, 0 and −2 a run didn't finish or didn't settle.", "The study goes on without counting those runs of the defect, so none of the numbers below is settled. That leaves no calculated state at a charge of +1 and −2, though one there may be stable. It may lie far lower, so any formation energy below may be far too high, and any charge beyond those that were calculated is a guess. As the Fermi level rises through the gap, the defect's charge goes from 0 to −1. (0/−1) lies 3.01 eV above the valence-band top and 1.72 eV below the conduction-band bottom: its hole traps itself on and around one C (one with 2 C and 1 O neighbours). That comes from the closed shell's own orbital, counted from the band edge, which avoids the self-interaction that spreads such a carrier. This level moves with that edge, so HSE06's shift is no part of its depth. In our tests a carrier that spreads this far over its neighbours came out 0.2 to 0.3 eV too deep in a cell of the usual size.", "At a charge of −1, its nearest O (at first 1.00 Å away) moves about 0.3 Å outwards, and one H and one O have formed a bond of 1.01 Å. At a charge of 0 the defect has the trapped hole. 38% of its orbital is on one C, with 38% in all on three O and 10% on another C nearby. The first C's 2 bonds to C, of 1.33 to 1.47 Å, change by between −0.05 and +0.15 Å, and its bond to O, of 1.37 Å, shortens by 0.02 Å. A bond forms between one C and one O, which close from 2.95 to 1.48 Å.", "Formation energy, not settled: 0.67 eV with the Fermi level in mid-gap (0.67 eV at the valence-band top and −1.05 eV at the conduction-band bottom), with a chemical potential, counted from the element at 0 K, of −0.56 eV for H, in equilibrium with elemental C, solid CO₂ from the Materials Project and solid H₂O from the Materials Project. By these energies the crystal can't form from H₂ and O₂ at 1000 K and 1 bar (−0.71 eV for H and −1.10 eV for O), so, of the growths that its competing phases allow, the one that needs the least of those gases is taken, whether or not it is the best. Where the energy is below zero, the defect would form until it had moved the Fermi level. These energies put the crystal 133 meV per atom above its competing phases of other formulas, so it is taken as level with them, which narrows the chemical potentials' range or fixes them.", "At a charge of 0 the defect can capture an electron from the conduction-band bottom, which frees 1.72 eV. Its luminescence isn't settled, since its levels aren't, so these numbers are only for information. The atoms then move, by 4.8 amu^½ Å in mass-weighted distance, and give 1.56 eV to phonons, so the emission peaks at 0.16 eV. Of that relaxation, 0.20 eV is the correction for the cell's size, mostly for the ions' polarisation beyond it. The motion and its forces are only those within the cell. By the forces that set off that motion, the phonons' mean energy is 91 meV, and so the Huang–Rhys factor is 17. That makes the band 0.88 eV wide at half its height in the cold, and 0.91 eV at 300 K. The two states' parabolas cross 0.00 eV up, which is the classical barrier to capture without light. Any error in HSE06's gap passes into these energies.", "At a charge of +1, 0 and −2 at least one starting structure didn't settle, or rearranged the whole cell, and is left out.", "The remaining notes are on the crystal's structure and ground state.", "Its volume ends 7% smaller than in the measured structure from which it began. The calculation leaves out thermal and zero-point expansion."], "on_the_method": {"known_error": "This sort of defect wasn't checked systematically, but donors' levels deeper than 0.1 eV were 0.4 eV from measured ones on average, and anion vacancies' 0.6 eV; formation energies were 0.5 eV off for Schottky and Frenkel pairs, nearly all in halides, and a like calculation of neutral oxygen vacancies was 0.8 eV off."}}, "run_times": {"this_property": ["Our DFT code, r²SCAN single point, 2 runs (35 atoms): 6 s (32 k-points) and 16 s (128 k-points) on 16 vCPUs (AMD EPYC).", "Our DFT code, r²SCAN single point with band energies, 2 runs (35 atoms, 32 k-points): 11 s (bands at 44 k-points) and 21 s (bands at 134 k-points) on 16 vCPUs (AMD EPYC).", "Our DFT code, HSE06 single point with band energies (35 atoms, 16 k-points, bands at 3 k-points): 80 s on 16 vCPUs (AMD EPYC).", "Our DFT code, r²SCAN single point with band energies (35 atoms, 64 k-points, bands at 4 k-points): 9 s on 16 vCPUs (AMD EPYC).", "Our DFT code, r²SCAN DFPT Γ-point phonons, permittivity and Born charges with their ground state (35 atoms, 32 k-points, further k-points of its own for the field's response): 63 s on 16 vCPUs (AMD EPYC).", "pydefect, finite-size charge corrections, 28 runs: 2 to 8 s each on 4 vCPUs, summing to 99 s.", "Its runs, timed or not, include those on the perfect crystal, and any on an element, but not those behind its hull of competing phases."]}}